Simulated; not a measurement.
{"formula": "V2RuGa", "space_group": "F-43m", "property": "Mössbauer parameters", "of": {"nucleus": "99Ru"}, "method": {"name": "r²SCAN", "program": "dft", "known_error": "In our tests its isomer shifts missed 11 measured ones by 0.06 mm/s on average, of a range of 1.9."}, "notes": ["The parameters are for atoms at rest. Velocities are for the γ ray of 89.4 keV.", "The hyperfine field rests on the calculated magnetic order, leaves out its orbital and dipolar parts, which can be as large, and isn't given as a value. In our tests on two oxides, with parallel spins, it was 0.9 and 2.9 times the measured one.", "The isomer shift is against Ru metal, from the density at the nucleus by a straight line that is fitted to the measured shifts of 11 sites. Four of those are complex ions, which we calculated in salts of our own choice.", "The remaining notes are on the crystal's structure and ground state.", "r²SCAN can give a metal moments that are too large, or that the real one lacks, and can choose the wrong order.", "r²SCAN's large moments on V made several metals' volumes over 5% too large in our tests."], "values": {"sites": {"Ru": {"isomer_shift_mm_per_s": -0.2, "quadrupole_coupling_mm_per_s": 0, "contact_hyperfine_field_T": null}}}, "structure": {"cell": {"a": 6.029}, "sites": [["V", "4a", 0, 0, 0], ["V", "4c", 0.25, 0.25, 0.25], ["Ru", "4b", 0.5, 0.5, 0.5], ["Ga", "4d", 0.75, 0.75, 0.75]], "relaxed_in": "r²SCAN", "starting_structure": "a calculated one from the Open Quantum Materials Database"}, "ground_state": {"method": "r²SCAN", "program": "dft", "energy_above_hull_meV_per_atom": 13, "magnetic_order": "ferromagnetic"}, "notes_on_the_results": {"notes": ["At Ru the calculation gives a contact hyperfine field of −20.9 T, counted as positive along the crystal's net spin moment.", "By Löwdin's projections, Ru's d orbitals hold 7.41 electrons. These counts move charge from anions to cations, so they compare only between sites with like neighbours, and to about 0.03 electron."]}, "run_times": {"this_property": ["r²SCAN single point with electric field gradients (4 atoms, 26×26×26 k-mesh, spin-polarised): 35 s on 16 vCPUs (AMD EPYC).", "r²SCAN single point with electric field gradients (4 atoms, 19×19×19 k-mesh, spin-polarised): 82 s on 4 vCPUs (Intel Xeon).", "r²SCAN single point (4 atoms, 16×16×16 k-mesh, spin-polarised): 62 s on 4 vCPUs (Intel Xeon).", "Together these used 19 vCPU-minutes."]}}